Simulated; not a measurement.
{"material": "Au₂Pb on 6H-SiC(0001)", "family": "contacts to silicon carbide", "design": {"semiconductor": "6H-SiC", "face": "(0001)", "contact": "Au2Pb"}, "name": "Au₂Pb on 6H-SiC(0001)", "semiconductor": "6H-SiC", "semiconductor_face": "(0001)", "contact": "Au2Pb", "contact_structure": "relaxed from COD 1510457", "contact_space_group": "Fd-3m", "spin": "none, so any magnetic order is left out", "terminating_element": null, "segregated_element": null, "method": "Periodic cells of alternating semiconductor and contact, each with two interfaces and its own orientation of the contact, which takes the strain. The learned potential PET-MAD chose each cell's endings and arrangement. Our DFT code then relaxed all but the semiconductor's middle in r²SCAN (PAW, 480 eV). A barrier joins r²SCAN's Fermi level to the bulk's HSE06 band edges through the electrostatic potential in that middle, with spin–orbit coupling in the valence edge. It is the named face's, and the interface energy is the mean of that face's and the opposite one's. The interface energy is against the bulk semiconductor and the strained contact, whose strain energy is the learned potential's, at the chemical potentials given, which are in the middle of any range that is left free, and against the pure element for any added atoms. That with no reservoir has each cell at the potentials that favour it least, of those that the two crystals allow. A relaxation has settled once its forces are under 0.12 eV/Å and the next step promises under 0.03 eV, or once they are under 0.35 eV/Å and two steps have gained under 0.03 eV.", "check_against_measurements": {"summary": "This method failed its comparison with measurements on such contacts. Against 8 published barriers of cleanly laid or reacted contacts on bare 6H-SiC, it was 0.39 eV off (root mean square), and 0.18 eV too high on average. Seven more, on oxygen-covered 3C-SiC, were 0.71 eV too low. Over all 15, the difference between two contacts was 0.51 eV off, which is worse than the 0.41 eV of predicting none, and had the right sign in only 12 of 23 pairs that differ by 0.2 eV or more. Most compounds, and interface energies, are unchecked. The calculated gaps are 0.11 to 0.14 eV under the measured ones in Hara's thesis (Kyoto University). So these values are this method's, and aren't known to be a real contact's.", "properties": {}}, "notes": ["with one cell, the barrier is that of the arrangement found, and another search could give a different one", "on this polar face the barrier is rough, as the potential's slope in the semiconductor's middle is followed in a straight line to the face", "every interface is clean and at 0 K; the search lets the outer 3 to 4 Å of each crystal mix, which for a reactive metal can take up most or all of the contact, as that may be only 11 Å thick", "the search is short and can miss the lowest arrangement, and the barriers have no image lowering or band bending", "the k-mesh is shifted to leave out the zone's centre, so states at a band's very edge aren't sampled; a negative barrier means that the Fermi level lies in the band, and its size is rough", "VASP supplied the band edges' small steps from the k-mesh to the true extrema, and the spin–orbit shift", "the search could add or remove outer atoms, so the element that meets the contact needn't be the one that usually ends this face"], "electron_barrier_eV": 1.28, "hole_barrier_eV": 1.63, "hse06_band_gap_eV": 2.91, "interface_energy_J_per_m2": 1.29, "interface_energy_with_no_reservoir_J_per_m2": 1.67, "values_are": "means over the cells", "cells_without_a_result": 0, "barrier_standard_error_eV": 0.27, "barrier_standard_error_is": "from the 0.27 eV by which such a contact's cells usually scatter", "chemical_potentials_against_the_elements_eV": {"Si": -0.36, "C": -0.36, "Au": -0.04, "Pb": -0.09}, "cells": [{"contact_face": "(111)", "contact_strains_percent": [-6.3, -6.3], "area_angstrom2": 24.6, "formula": "C27Au10Pb4Si30", "electron_barrier_eV": 1.28, "hole_barrier_eV": 1.63, "interface_energy_J_per_m2": 1.29, "rough_electron_barrier_at_the_opposite_face_eV": 0.89, "k_mesh": [6, 6, 1], "largest_force_eV_per_angstrom": 0.118, "relaxation_settled": true, "thickest_mixed_layer_angstrom": 0.0, "contact_atoms": 14, "contact_atoms_over_3.6_angstrom_from_the_semiconductors": 9, "structure_from_the_learned_potential": {"lattice_angstrom": [[0.0, 5.329, 0.0], [-4.615, -2.664, 0.0], [0.491, 1.265, 37.241]], "species": ["Pb", "Au", "Pb", "Au", "Au", "Si", "Si", "Si", "C", "C", "C", "Si", "Si", "Si", "C", "C", "C", "Si", "Si", "Si", "C", "C", "C", "Si", "Si", "Si", "C", "C", "C", "Si", "Si", "Si", "C", "C", "C", "Si", "Si", "Si", "C", "C", "C", "Si", "Si", "Si", "C", "C", "C", "Si", "Si", "Si", "C", "C", "C", "Si", "Si", "Si", "C", "C", "C", "Si", "Si", "Si", "Au", "Au", "Au", "Pb", "Au", "Pb", "Au", "Au", "Au"], "cartesian_positions_angstrom": [[-0.739, 4.322, -17.258], [-3.93, -1.2, -16.071], [-2.257, 1.686, -15.902], [-0.012, -0.01, -13.737], [-3.045, -0.03, -13.687], [-0.302, 3.376, -12.258], [-1.549, 1.249, -12.245], [-2.774, 3.356, -12.231], [-0.002, 3.552, -10.394], [-1.538, 0.889, -10.389], [-3.077, 3.548, -10.378], [-4.611, -0.89, -9.758], [-1.539, -0.885, -9.758], [-3.082, 1.772, -9.755], [-4.614, -0.889, -7.875], [-3.081, 1.772, -7.872], [-1.54, -0.885, -7.875], [-1.54, 2.664, -7.237], [-3.078, -0.001, -7.23], [-4.617, -2.665, -7.232], [-3.079, -0.001, -5.344], [-0.002, -0.0, -5.345], [-1.54, 2.664, -5.348], [-0.002, 1.776, -4.716], [-1.54, 4.44, -4.716], [-3.077, 1.776, -4.716], [0.0, 1.776, -2.831], [-1.538, 4.441, -2.831], [-3.077, 1.776, -2.831], [-1.538, 0.888, -2.204], [-3.077, -1.776, -2.204], [0.0, 3.553, -2.204], [-1.538, 0.888, -0.317], [-3.077, -1.776, -0.317], [0.0, 3.553, -0.317], [-3.077, 0.0, 0.314], [0.0, 0.0, 0.314], [-1.538, 2.664, 0.314], [-3.077, 0.0, 2.206], [0.0, 0.0, 2.206], [-1.538, 2.664, 2.206], [-1.538, 0.888, 2.831], [-3.077, -1.776, 2.831], [0.0, 3.553, 2.831], [-1.538, 0.889, 4.721], [-3.077, -1.777, 4.721], [-0.001, 3.554, 4.721], [0.001, 1.778, 5.346], [-1.54, 4.441, 5.346], [-3.076, 1.775, 5.346], [-4.613, -0.884, 7.239], [-3.076, 1.775, 7.239], [-1.54, -0.886, 7.238], [-4.615, 2.666, 7.854], [-1.538, 2.666, 7.862], [-3.076, 0.001, 7.874], [-4.615, 2.668, 9.745], [-1.538, 2.666, 9.763], [-3.077, 0.002, 9.796], [-1.522, 4.445, 10.402], [-0.005, 1.766, 10.41], [-3.085, 1.792, 10.406], [-3.045, 1.992, 12.785], [-0.195, 1.698, 12.797], [-1.366, 4.315, 12.787], [-3.066, -0.029, 15.102], [-1.57, 2.598, 15.222], [0.023, -0.079, 16.372], [-2.378, -1.212, 17.905], [-2.682, 1.428, 18.801], [-0.238, 2.528, 17.851]]}, "structure_relaxed_in_r2scan": {"lattice_angstrom": [[0.0, 5.329, 0.0], [-4.615, -2.664, 0.0], [0.478, 1.242, 37.084]], "species": ["Pb", "Au", "Pb", "Au", "Au", "Si", "Si", "Si", "C", "C", "C", "Si", "Si", "Si", "C", "C", "C", "Si", "Si", "Si", "C", "C", "C", "Si", "Si", "Si", "C", "C", "C", "Si", "Si", "Si", "C", "C", "C", "Si", "Si", "Si", "C", "C", "C", "Si", "Si", "Si", "C", "C", "C", "Si", "Si", "Si", "C", "C", "C", "Si", "Si", "Si", "C", "C", "C", "Si", "Si", "Si", "Au", "Au", "Au", "Pb", "Au", "Pb", "Au", "Au", "Au"], "cartesian_positions_angstrom": [[-0.773, 4.208, -17.242], [-3.91, -1.264, -16.069], [-2.245, 1.63, -15.966], [-0.001, -0.026, -13.736], [-2.99, -0.036, -13.708], [-0.252, 3.353, -12.269], [-1.517, 1.246, -12.244], [-2.805, 3.357, -12.23], [-0.002, 3.551, -10.396], [-1.537, 0.891, -10.386], [-3.079, 3.549, -10.374], [-4.611, -0.89, -9.758], [-1.538, -0.883, -9.765], [-3.084, 1.77, -9.758], [-4.615, -0.885, -7.873], [-3.081, 1.774, -7.872], [-1.538, -0.884, -7.876], [-1.54, 2.666, -7.24], [-3.077, 0.0, -7.236], [-4.616, -2.662, -7.237], [-3.078, 0.001, -5.345], [-0.002, 0.002, -5.346], [-1.54, 2.666, -5.348], [-0.002, 1.778, -4.717], [-1.54, 4.442, -4.716], [-3.078, 1.778, -4.717], [0.0, 1.776, -2.831], [-1.538, 4.441, -2.831], [-3.077, 1.776, -2.831], [-1.538, 0.888, -2.204], [-3.077, -1.776, -2.204], [0.0, 3.553, -2.204], [-1.538, 0.888, -0.317], [-3.077, -1.776, -0.317], [0.0, 3.553, -0.317], [-3.077, 0.0, 0.314], [0.0, 0.0, 0.314], [-1.538, 2.664, 0.314], [-3.077, 0.0, 2.206], [0.0, 0.0, 2.206], [-1.538, 2.664, 2.206], [-1.538, 0.888, 2.831], [-3.077, -1.776, 2.831], [0.0, 3.553, 2.831], [-1.537, 0.889, 4.717], [-3.078, -1.778, 4.717], [-0.002, 3.554, 4.717], [0.002, 1.779, 5.343], [-1.543, 4.442, 5.341], [-3.077, 1.773, 5.342], [-4.612, -0.886, 7.231], [-3.077, 1.771, 7.23], [-1.544, -0.887, 7.228], [-4.617, 2.663, 7.846], [-1.54, 2.665, 7.851], [-3.077, -0.001, 7.874], [-4.617, 2.664, 9.728], [-1.542, 2.663, 9.741], [-3.079, -0.003, 9.804], [-1.522, 4.437, 10.383], [-0.014, 1.76, 10.392], [-3.088, 1.79, 10.391], [-3.031, 2.165, 12.749], [-0.321, 1.584, 12.757], [-1.161, 4.233, 12.748], [-3.048, -0.026, 14.723], [-1.559, 2.571, 15.216], [0.017, -0.08, 16.266], [-2.333, -1.192, 17.727], [-2.671, 1.438, 18.607], [-0.204, 2.488, 17.825]]}}], "notes_on_the_results": {"notes": ["the search could add or remove atoms at the chemical potentials given, as if from a reservoir, and the interface energy includes what that gained; had the two crystals been their only source, with pure elements left over, the same cells would give 1.67 J/m², or less if those elements reacted in turn"]}, "run_times": ["structure search with the learned potential PET-MAD (71 atoms): 281 s on 16 vCPUs (Intel Xeon).", "r²SCAN relaxation in our DFT code (71 atoms): 116 s on 16 vCPUs (Intel Xeon).", "r²SCAN single point in our DFT code (71 atoms): 94 s on 16 vCPUs (AMD EPYC)."]}